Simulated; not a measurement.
{"material": "amorphous Ga₀.₆Ta₀.₄O₁.₆₃N₀.₁₈ on 4H-SiC", "family": "amorphous insulators on GaN and silicon carbide", "design": {"channel": "4H-SiC", "host": "Ga", "guest": "Ta", "share": 0.4, "nitrogen": 0.1}, "what": "one periodic stack of amorphous Ga₀.₆Ta₀.₄O₁.₆₃N₀.₁₈ and 4H-SiC(0001), with two interfaces", "formula": "Ga23Ta15C120H24N8O72Si120", "method": "Quenched from the melt with the learned potential PET-MAD, and partly relaxed in r²SCAN with the channel's inner planes held. The barriers use this stack's line-up, HSE06 edges for the channel, and dielectric-dependent PBE0 edges for the vibrating glass. The channel is two mirrored halves, whose backs are capped with hydrogen and face each other across a gap.", "check_against_measurements": {"summary": "Barriers for holes were compared with 18 photoemission values from three groups, mostly of simple oxides on GaN. A change of insulator within one group's values was 0.63 eV off, against 1.03 eV for predicting no change, but among the metal oxides alone it was hardly better than predicting no change. Barriers for electrons failed the same check (1.6 eV off, no better than no change), and oxynitrides, the interface's own dipole and the other properties are unchecked.", "properties": {"barrier for holes": {"bar": "missed, with an error in a change of 0.63 eV, where 0.5 was allowed and predicting no change gives 1.03", "least_change_taken_as_resolved": "0.65 eV"}}, "failed": {"barrier for electrons": "an error in a change of 1.63 eV, against a bar of 0.50 and 1.60 for predicting no change"}}, "known_limit": "Against 12 measured cases on GaN and SiC, ten of this method's conduction edges were within about 0.8 eV, as often high as low. MgO's was about 3 eV too low, and that of an oxide of Al and Ti 1.5 eV too high. So a change in the barrier for electrons between insulators was no better than predicting none.", "caveats": ["By our own rule, a cell is partly crystallised if its cations' strongest Bragg peak is over half a perfect crystal's. Glassy ones have 0.15 to 0.4 of it, and some lie between.", "The hybrid's gaps of these glasses can miss those of real films by about 2 eV either way. Silica's is 9.9 eV against a measured 8.9 (Afanas'ev and Stesmans, 2000), and MgO's barriers on GaN are 2.3 eV for holes and 0.1 for electrons, against a measured 1.2 and 2.8 (Supardan and colleagues, 2019)."], "quench_ps": 14.4, "partly_crystallised": false, "strongest_bragg_peak_of_the_cations": 0.231, "barriers_ev": {"electrons": 0.294, "holes": 1.821}, "r2scan_gap_at_one_k_point_ev": 2.21, "largest_force_left_ev_angstrom": 0.046, "structure_from_learned_potential": {"lattice_angstrom": [[9.228, 5.328, 0.0], [-9.228, 5.328, 0.0], [0.0, 0.0, 45.194]], "sites_fractional": [["Si", 0.0, 0.5038, 0.6066], ["Si", 0.1698, 0.8366, 0.6071], ["Si", 0.9991, 0.9988, 0.6038], ["Si", 0.158, 0.3306, 0.6069], ["Si", 0.3329, 0.6679, 0.6066], ["Si", 0.3323, 0.166, 0.6075], ["Si", 0.4938, 0.4974, 0.6084], ["Si", 0.665, 0.8337, 0.6065], ["Si", 0.5, 0.0057, 0.6063], ["Si", 0.6679, 0.3391, 0.6056], ["Si", 0.8336, 0.6711, 0.6066], ["Si", 0.8288, 0.1651, 0.604], ["C", 0.168, 0.6696, 0.5927], ["C", 0.3326, 0.0022, 0.5928], ["C", 0.1669, 0.1687, 0.5929], ["C", 0.3277, 0.4984, 0.5933], ["C", 0.4996, 0.8359, 0.5934], ["C", 0.4968, 0.3336, 0.5932], ["C", 0.6626, 0.6651, 0.5934], ["C", 0.8309, 0.9987, 0.5916], ["C", 0.6652, 0.1693, 0.5915], ["C", 0.8348, 0.5055, 0.5926], ["C", 0.0022, 0.8333, 0.5921], ["C", 0.9966, 0.3341, 0.5925], ["Si", 0.167, 0.6673, 0.5508], ["Si", 0.3331, 0.0005, 0.5508], ["Si", 0.1675, 0.1676, 0.5507], ["Si", 0.3321, 0.4995, 0.5511], ["Si", 0.4999, 0.8337, 0.551], ["Si", 0.499, 0.3334, 0.5511], ["Si", 0.6655, 0.6658, 0.5512], ["Si", 0.8323, 0.9992, 0.5501], ["Si", 0.6661, 0.167, 0.5502], ["Si", 0.8337, 0.5014, 0.5508], ["Si", 0.0006, 0.8327, 0.5505], ["Si", 0.9999, 0.3339, 0.5505], ["C", 0.1667, 0.5, 0.5368], ["C", 0.3333, 0.8333, 0.5368], ["C", 0.1667, 1.0, 0.5368], ["C", 0.3333, 0.3333, 0.5368], ["C", 0.5, 0.6667, 0.5368], ["C", 0.5, 0.1667, 0.5368], ["C", 0.6667, 0.5, 0.5368], ["C", 0.8333, 0.8333, 0.5368], ["C", 0.6667, 1.0, 0.5368], ["C", 0.8333, 0.3333, 0.5368], ["C", 0.0, 0.6667, 0.5368], ["C", 0.0, 0.1667, 0.5368], ["Si", 0.1667, 0.5, 0.4949], ["Si", 0.3333, 0.8333, 0.4949], ["Si", 0.1667, 1.0, 0.4949], ["Si", 0.3333, 0.3333, 0.4949], ["Si", 0.5, 0.6667, 0.4949], ["Si", 0.5, 0.1667, 0.4949], ["Si", 0.6667, 0.5, 0.4949], ["Si", 0.8333, 0.8333, 0.4949], ["Si", 0.6667, 1.0, 0.4949], ["Si", 0.8333, 0.3333, 0.4949], ["Si", 0.0, 0.6667, 0.4949], ["Si", 0.0, 0.1667, 0.4949], ["C", 0.1667, 0.6667, 0.481], ["C", 0.3333, 0.0, 0.481], ["C", 0.1667, 0.1667, 0.481], ["C", 0.3333, 0.5, 0.481], ["C", 0.5, 0.8333, 0.481], ["C", 0.5, 0.3333, 0.481], ["C", 0.6667, 0.6667, 0.481], ["C", 0.8333, 0.0, 0.481], ["C", 0.6667, 0.1667, 0.481], ["C", 0.8333, 0.5, 0.481], ["C", 0.0, 0.8333, 0.481], ["C", 0.0, 0.3333, 0.481], ["Si", 0.1667, 0.6667, 0.4392], ["Si", 0.3333, 0.0, 0.4392], ["Si", 0.1667, 0.1667, 0.4392], ["Si", 0.3333, 0.5, 0.4392], ["Si", 0.5, 0.8333, 0.4392], ["Si", 0.5, 0.3333, 0.4392], ["Si", 0.6667, 0.6667, 0.4392], ["Si", 0.8333, 0.0, 0.4392], ["Si", 0.6667, 0.1667, 0.4392], ["Si", 0.8333, 0.5, 0.4392], ["Si", 0.0, 0.8333, 0.4392], ["Si", 0.0, 0.3333, 0.4392], ["C", 1.0, 0.5, 0.4254], ["C", 0.1667, 0.8333, 0.4254], ["C", 0.0, 0.0, 0.4254], ["C", 0.1667, 0.3333, 0.4254], ["C", 0.3333, 0.6667, 0.4254], ["C", 0.3333, 0.1667, 0.4254], ["C", 0.5, 0.5, 0.4254], ["C", 0.6667, 0.8333, 0.4254], ["C", 0.5, 1.0, 0.4254], ["C", 0.6667, 0.3333, 0.4254], ["C", 0.8333, 0.6667, 0.4254], ["C", 0.8333, 0.1667, 0.4254], ["Si", 1.0, 0.5, 0.3835], ["Si", 0.1667, 0.8333, 0.3835], ["Si", 0.0, 0.0, 0.3835], ["Si", 0.1667, 0.3333, 0.3835], ["Si", 0.3333, 0.6667, 0.3835], ["Si", 0.3333, 0.1667, 0.3835], ["Si", 0.5, 0.5, 0.3835], ["Si", 0.6667, 0.8333, 0.3835], ["Si", 0.5, 1.0, 0.3835], ["Si", 0.6667, 0.3333, 0.3835], ["Si", 0.8333, 0.6667, 0.3835], ["Si", 0.8333, 0.1667, 0.3835], ["C", 0.1667, 0.6667, 0.3696], ["C", 0.3333, 0.0, 0.3696], ["C", 0.1667, 0.1667, 0.3696], ["C", 0.3333, 0.5, 0.3696], ["C", 0.5, 0.8333, 0.3696], ["C", 0.5, 0.3333, 0.3696], ["C", 0.6667, 0.6667, 0.3696], ["C", 0.8333, 0.0, 0.3696], ["C", 0.6667, 0.1667, 0.3696], ["C", 0.8333, 0.5, 0.3696], ["C", 0.0, 0.8333, 0.3696], ["C", 0.0, 0.3333, 0.3696], ["H", 0.1667, 0.6667, 0.3459], ["H", 0.3333, 0.0, 0.3459], ["H", 0.1667, 0.1667, 0.3459], ["H", 0.3333, 0.5, 0.3459], ["H", 0.5, 0.8333, 0.3459], ["H", 0.5, 0.3333, 0.3459], ["H", 0.6667, 0.6667, 0.3459], ["H", 0.8333, 0.0, 0.3459], ["H", 0.6667, 0.1667, 0.3459], ["H", 0.8333, 0.5, 0.3459], ["H", 0.0, 0.8333, 0.3459], ["H", 0.0, 0.3333, 0.3459], ["Si", 0.9994, 0.5048, 0.999], ["Si", 0.1649, 0.8352, 0.0012], ["Si", 0.004, 0.0045, 0.0005], ["Si", 0.1644, 0.3359, 0.9981], ["Si", 0.3332, 0.667, 0.0006], ["Si", 0.3329, 0.1691, 0.9998], ["Si", 0.5017, 0.503, 0.9998], ["Si", 0.6676, 0.8385, 0.999], ["Si", 0.4986, 0.9999, 0.0006], ["Si", 0.6665, 0.3348, 0.9986], ["Si", 0.8325, 0.6679, 0.9993], ["Si", 0.8318, 0.1666, 0.0001], ["C", 0.1653, 0.6683, 0.014], ["C", 0.3324, 0.0017, 0.0139], ["C", 0.1685, 0.1714, 0.0139], ["C", 0.333, 0.4999, 0.0132], ["C", 0.5001, 0.8349, 0.0143], ["C", 0.5003, 0.3345, 0.0132], ["C", 0.6677, 0.6706, 0.0133], ["C", 0.8359, 0.0027, 0.0137], ["C", 0.6649, 0.1673, 0.0137], ["C", 0.8322, 0.5015, 0.0135], ["C", 0.9985, 0.8343, 0.0139], ["C", 0.9985, 0.3366, 0.0129], ["Si", 0.166, 0.6666, 0.0557], ["Si", 0.3333, 0.0003, 0.0558], ["Si", 0.1672, 0.1681, 0.0555], ["Si", 0.3332, 0.4996, 0.0552], ["Si", 0.5003, 0.8336, 0.0557], ["Si", 0.5001, 0.3335, 0.0553], ["Si", 0.6669, 0.6675, 0.0553], ["Si", 0.8338, 0.0005, 0.0555], ["Si", 0.6664, 0.167, 0.0555], ["Si", 0.833, 0.5, 0.0553], ["Si", 0.9993, 0.8331, 0.0557], ["Si", 0.9998, 0.3341, 0.0551], ["C", 0.1667, 0.5, 0.0695], ["C", 0.3333, 0.8333, 0.0695], ["C", 0.1667, 1.0, 0.0695], ["C", 0.3333, 0.3333, 0.0695], ["C", 0.5, 0.6667, 0.0695], ["C", 0.5, 0.1667, 0.0695], ["C", 0.6667, 0.5, 0.0695], ["C", 0.8333, 0.8333, 0.0695], ["C", 0.6667, 1.0, 0.0695], ["C", 0.8333, 0.3333, 0.0695], ["C", 0.0, 0.6667, 0.0695], ["C", 0.0, 0.1667, 0.0695], ["Si", 0.1667, 0.5, 0.1114], ["Si", 0.3333, 0.8333, 0.1114], ["Si", 0.1667, 1.0, 0.1114], ["Si", 0.3333, 0.3333, 0.1114], ["Si", 0.5, 0.6667, 0.1114], ["Si", 0.5, 0.1667, 0.1114], ["Si", 0.6667, 0.5, 0.1114], ["Si", 0.8333, 0.8333, 0.1114], ["Si", 0.6667, 1.0, 0.1114], ["Si", 0.8333, 0.3333, 0.1114], ["Si", 0.0, 0.6667, 0.1114], ["Si", 0.0, 0.1667, 0.1114], ["C", 0.1667, 0.6667, 0.1254], ["C", 0.3333, 0.0, 0.1254], ["C", 0.1667, 0.1667, 0.1254], ["C", 0.3333, 0.5, 0.1254], ["C", 0.5, 0.8333, 0.1254], ["C", 0.5, 0.3333, 0.1254], ["C", 0.6667, 0.6667, 0.1254], ["C", 0.8333, 0.0, 0.1254], ["C", 0.6667, 0.1667, 0.1254], ["C", 0.8333, 0.5, 0.1254], ["C", 0.0, 0.8333, 0.1254], ["C", 0.0, 0.3333, 0.1254], ["Si", 0.1667, 0.6667, 0.1671], ["Si", 0.3333, 0.0, 0.1671], ["Si", 0.1667, 0.1667, 0.1671], ["Si", 0.3333, 0.5, 0.1671], ["Si", 0.5, 0.8333, 0.1671], ["Si", 0.5, 0.3333, 0.1671], ["Si", 0.6667, 0.6667, 0.1671], ["Si", 0.8333, 0.0, 0.1671], ["Si", 0.6667, 0.1667, 0.1671], ["Si", 0.8333, 0.5, 0.1671], ["Si", 0.0, 0.8333, 0.1671], ["Si", 0.0, 0.3333, 0.1671], ["C", 1.0, 0.5, 0.1809], ["C", 0.1667, 0.8333, 0.1809], ["C", 0.0, 0.0, 0.1809], ["C", 0.1667, 0.3333, 0.1809], ["C", 0.3333, 0.6667, 0.1809], ["C", 0.3333, 0.1667, 0.1809], ["C", 0.5, 0.5, 0.1809], ["C", 0.6667, 0.8333, 0.1809], ["C", 0.5, 1.0, 0.1809], ["C", 0.6667, 0.3333, 0.1809], ["C", 0.8333, 0.6667, 0.1809], ["C", 0.8333, 0.1667, 0.1809], ["Si", 1.0, 0.5, 0.2228], ["Si", 0.1667, 0.8333, 0.2228], ["Si", 0.0, 0.0, 0.2228], ["Si", 0.1667, 0.3333, 0.2228], ["Si", 0.3333, 0.6667, 0.2228], ["Si", 0.3333, 0.1667, 0.2228], ["Si", 0.5, 0.5, 0.2228], ["Si", 0.6667, 0.8333, 0.2228], ["Si", 0.5, 1.0, 0.2228], ["Si", 0.6667, 0.3333, 0.2228], ["Si", 0.8333, 0.6667, 0.2228], ["Si", 0.8333, 0.1667, 0.2228], ["C", 0.1667, 0.6667, 0.2368], ["C", 0.3333, 0.0, 0.2368], ["C", 0.1667, 0.1667, 0.2368], ["C", 0.3333, 0.5, 0.2368], ["C", 0.5, 0.8333, 0.2368], ["C", 0.5, 0.3333, 0.2368], ["C", 0.6667, 0.6667, 0.2368], ["C", 0.8333, 0.0, 0.2368], ["C", 0.6667, 0.1667, 0.2368], ["C", 0.8333, 0.5, 0.2368], ["C", 0.0, 0.8333, 0.2368], ["C", 0.0, 0.3333, 0.2368], ["H", 0.1667, 0.6667, 0.2605], ["H", 0.3333, 0.0, 0.2605], ["H", 0.1667, 0.1667, 0.2605], ["H", 0.3333, 0.5, 0.2605], ["H", 0.5, 0.8333, 0.2605], ["H", 0.5, 0.3333, 0.2605], ["H", 0.6667, 0.6667, 0.2605], ["H", 0.8333, 0.0, 0.2605], ["H", 0.6667, 0.1667, 0.2605], ["H", 0.8333, 0.5, 0.2605], ["H", 0.0, 0.8333, 0.2605], ["H", 0.0, 0.3333, 0.2605], ["Ga", 0.5187, 0.1968, 0.9339], ["Ta", 0.2843, 0.7159, 0.7222], ["O", 0.6726, 0.8543, 0.9636], ["Ta", 0.8483, 0.8514, 0.6671], ["O", 0.3634, 0.5816, 0.7007], ["O", 0.2331, 0.9291, 0.8602], ["O", 0.8001, 0.5247, 0.7217], ["O", 0.4731, 0.567, 0.8584], ["O", 0.3548, 0.8514, 0.692], ["Ta", 0.4512, 0.6519, 0.894], ["O", 0.8902, 0.9388, 0.8047], ["O", 0.627, 0.1654, 0.8038], ["O", 0.5514, 0.5456, 0.7381], ["N", 0.4708, 0.489, 0.6461], ["O", 0.3556, 0.2771, 0.7514], ["O", 0.9514, 0.0622, 0.6878], ["Ga", 0.238, 0.8671, 0.7902], ["O", 0.8173, 0.1579, 0.6404], ["O", 0.7457, 0.6102, 0.8596], ["O", 0.9448, 0.3175, 0.9122], ["Ga", 0.9605, 0.5851, 0.8125], ["O", 0.0028, 0.6332, 0.854], ["O", 0.7505, 0.0286, 0.8432], ["Ta", 0.6563, 0.5311, 0.9337], ["Ta", 0.1649, 0.0395, 0.9341], ["O", 0.8321, 0.1685, 0.7498], ["O", 0.7871, 0.9988, 0.9052], ["O", 0.349, 0.0396, 0.9161], ["O", 0.8485, 0.5495, 0.9147], ["N", 0.6472, 0.6816, 0.9094], ["Ta", 0.9666, 0.0811, 0.836], ["O", 0.3864, 0.6497, 0.7531], ["Ta", 0.7404, 0.6636, 0.7234], ["O", 0.3244, 0.1597, 0.6452], ["Ta", 0.8661, 0.0243, 0.7695], ["Ga", 0.3591, 0.1049, 0.7415], ["O", 0.6326, 0.9392, 0.7128], ["N", 0.6472, 0.9327, 0.7826], ["O", 0.1692, 0.1549, 0.8268], ["O", 0.25, 0.2958, 0.7003], ["O", 0.5941, 0.6516, 0.8006], ["Ga", 0.9167, 0.4657, 0.7046], ["O", 0.058, 0.7901, 0.8075], ["O", 0.0047, 0.8604, 0.9165], ["O", 0.1549, 0.3339, 0.9628], ["O", 0.061, 0.5259, 0.7914], ["Ta", 0.3306, 0.4435, 0.7354], ["O", 0.8201, 0.1619, 0.9638], ["Ga", 0.1679, 0.6705, 0.662], ["O", 0.9711, 0.1977, 0.7983], ["Ta", 0.3589, 0.8996, 0.883], ["O", 0.8358, 0.6639, 0.9625], ["O", 0.8426, 0.7004, 0.6428], ["O", 0.2524, 0.0412, 0.7063], ["O", 0.0312, 0.0139, 0.9647], ["Ta", 0.7803, 0.1666, 0.8794], ["O", 0.3264, 0.6667, 0.9651], ["O", 0.3802, 0.8684, 0.8125], ["Ga", 0.6664, 0.9866, 0.9382], ["Ta", 0.5808, 0.9856, 0.8165], ["Ga", 0.1101, 0.0944, 0.7109], ["O", 0.9926, 0.5116, 0.962], ["O", 0.6668, 0.154, 0.9174], ["Ta", 0.5968, 0.5448, 0.8316], ["O", 0.6783, 0.3486, 0.641], ["O", 0.7682, 0.8098, 0.7512], ["O", 0.3351, 0.6723, 0.6437], ["N", 0.1046, 0.6092, 0.7013], ["N", 0.8387, 0.2752, 0.6922], ["O", 0.1504, 0.1758, 0.9131], ["O", 0.5194, 0.0959, 0.7478], ["O", 0.2951, 0.4967, 0.91], ["O", 0.6667, 0.8284, 0.6435], ["O", 0.0153, 0.5141, 0.6424], ["Ga", 0.0452, 0.825, 0.8485], ["O", 0.7628, 0.4974, 0.8089], ["Ga", 0.8356, 0.3297, 0.9436], ["O", 0.2771, 0.3966, 0.7873], ["O", 0.662, 0.705, 0.6889], ["Ga", 0.3318, 0.8154, 0.9452], ["Ga", 0.6593, 0.3151, 0.8266], ["O", 0.4817, 0.843, 0.9164], ["Ga", 0.9629, 0.2253, 0.6698], ["N", 0.486, 0.3349, 0.8217], ["Ga", 0.5701, 0.7437, 0.7692], ["Ga", 0.0145, 0.6895, 0.9361], ["Ga", 0.4852, 0.6492, 0.6668], ["Ga", 0.8372, 0.5117, 0.8748], ["O", 0.2433, 0.8118, 0.7518], ["N", 0.6708, 0.3392, 0.9603], ["O", 0.1901, 0.8418, 0.6441], ["Ta", 0.3158, 0.2448, 0.798], ["O", 0.5424, 0.0314, 0.8658], ["O", 0.9873, 0.9861, 0.6394], ["O", 0.5472, 0.1526, 0.692], ["O", 0.9758, 0.216, 0.8643], ["O", 0.3295, 0.1595, 0.963], ["O", 0.507, 0.0304, 0.6422], ["Ga", 0.6815, 0.2065, 0.6616], ["Ga", 0.0897, 0.3816, 0.7822], ["O", 0.5438, 0.3633, 0.9122], ["O", 0.3642, 0.7351, 0.8683], ["Ga", 0.3666, 0.0189, 0.6729], ["O", 0.4903, 0.9917, 0.9636], ["N", 0.761, 0.3211, 0.8614], ["Ta", 0.6706, 0.1137, 0.7237], ["O", 0.1656, 0.838, 0.9641], ["O", 0.5212, 0.5087, 0.9638], ["O", 0.0341, 0.0643, 0.7476], ["O", 0.14, 0.4022, 0.7419], ["O", 0.1952, 0.7515, 0.9142], ["Ga", 0.124, 0.3349, 0.9232], ["O", 0.9228, 0.8096, 0.7007], ["Ga", 0.8315, 0.8518, 0.8998], ["O", 0.1388, 0.3092, 0.6446], ["O", 0.9441, 0.9169, 0.8621], ["O", 0.2857, 0.0594, 0.7815], ["Ga", 0.3175, 0.3224, 0.6618]]}, "structure_after_r2scan": {"lattice_angstrom": [[9.228, 5.328, 0.0], [-9.228, 5.328, 0.0], [0.0, 0.0, 45.194]], "sites_fractional": [["Si", 0.0018, 0.5037, 0.6074], ["Si", 0.1688, 0.8341, 0.6068], ["Si", 0.9994, 0.9979, 0.6037], ["Si", 0.1583, 0.3294, 0.6069], ["Si", 0.3334, 0.6667, 0.6064], ["Si", 0.3327, 0.1634, 0.6071], ["Si", 0.4944, 0.4951, 0.608], ["Si", 0.6659, 0.8328, 0.606], ["Si", 0.5006, 0.0043, 0.6059], ["Si", 0.6684, 0.3371, 0.6061], ["Si", 0.834, 0.6692, 0.6061], ["Si", 0.8297, 0.1644, 0.6043], ["C", 0.1682, 0.668, 0.5926], ["C", 0.3324, 0.0, 0.5925], ["C", 0.1674, 0.1674, 0.5929], ["C", 0.3285, 0.4971, 0.5932], ["C", 0.5002, 0.8348, 0.5932], ["C", 0.4979, 0.3315, 0.5932], ["C", 0.6632, 0.6639, 0.5932], ["C", 0.8318, 0.9986, 0.5916], ["C", 0.6664, 0.1684, 0.5915], ["C", 0.8353, 0.5035, 0.5929], ["C", 0.002, 0.8325, 0.5918], ["C", 0.997, 0.3334, 0.5929], ["Si", 0.1669, 0.6669, 0.5509], ["Si", 0.333, 0.0001, 0.5507], ["Si", 0.1676, 0.1674, 0.5507], ["Si", 0.332, 0.4991, 0.5511], ["Si", 0.5, 0.8336, 0.5509], ["Si", 0.4993, 0.3329, 0.5511], ["Si", 0.6656, 0.6655, 0.5511], ["Si", 0.8324, 0.9993, 0.5501], ["Si", 0.6664, 0.167, 0.5503], ["Si", 0.834, 0.5009, 0.5509], ["Si", 0.0006, 0.8326, 0.5504], ["Si", 0.9999, 0.3339, 0.5508], ["C", 0.1667, 0.5, 0.5368], ["C", 0.3333, 0.8333, 0.5368], ["C", 0.1667, 1.0, 0.5368], ["C", 0.3333, 0.3333, 0.5368], ["C", 0.5, 0.6667, 0.5368], ["C", 0.5, 0.1667, 0.5368], ["C", 0.6667, 0.5, 0.5368], ["C", 0.8333, 0.8333, 0.5368], ["C", 0.6667, 1.0, 0.5368], ["C", 0.8333, 0.3333, 0.5368], ["C", 0.0, 0.6667, 0.5368], ["C", 0.0, 0.1667, 0.5368], ["Si", 0.1667, 0.5, 0.4949], ["Si", 0.3333, 0.8333, 0.4949], ["Si", 0.1667, 1.0, 0.4949], ["Si", 0.3333, 0.3333, 0.4949], ["Si", 0.5, 0.6667, 0.4949], ["Si", 0.5, 0.1667, 0.4949], ["Si", 0.6667, 0.5, 0.4949], ["Si", 0.8333, 0.8333, 0.4949], ["Si", 0.6667, 1.0, 0.4949], ["Si", 0.8333, 0.3333, 0.4949], ["Si", 0.0, 0.6667, 0.4949], ["Si", 0.0, 0.1667, 0.4949], ["C", 0.1667, 0.6667, 0.481], ["C", 0.3333, 0.0, 0.481], ["C", 0.1667, 0.1667, 0.481], ["C", 0.3333, 0.5, 0.481], ["C", 0.5, 0.8333, 0.481], ["C", 0.5, 0.3333, 0.481], ["C", 0.6667, 0.6667, 0.481], ["C", 0.8333, 0.0, 0.481], ["C", 0.6667, 0.1667, 0.481], ["C", 0.8333, 0.5, 0.481], ["C", 0.0, 0.8333, 0.481], ["C", 0.0, 0.3333, 0.481], ["Si", 0.1667, 0.6667, 0.4392], ["Si", 0.3333, 0.0, 0.4392], ["Si", 0.1667, 0.1667, 0.4392], ["Si", 0.3333, 0.5, 0.4392], ["Si", 0.5, 0.8333, 0.4392], ["Si", 0.5, 0.3333, 0.4392], ["Si", 0.6667, 0.6667, 0.4392], ["Si", 0.8333, 0.0, 0.4392], ["Si", 0.6667, 0.1667, 0.4392], ["Si", 0.8333, 0.5, 0.4392], ["Si", 0.0, 0.8333, 0.4392], ["Si", 0.0, 0.3333, 0.4392], ["C", 1.0, 0.5, 0.4254], ["C", 0.1667, 0.8333, 0.4254], ["C", 0.0, 0.0, 0.4254], ["C", 0.1667, 0.3333, 0.4254], ["C", 0.3333, 0.6667, 0.4254], ["C", 0.3333, 0.1667, 0.4254], ["C", 0.5, 0.5, 0.4254], ["C", 0.6667, 0.8333, 0.4254], ["C", 0.5, 1.0, 0.4254], ["C", 0.6667, 0.3333, 0.4254], ["C", 0.8333, 0.6667, 0.4254], ["C", 0.8333, 0.1667, 0.4254], ["Si", 1.0, 0.5, 0.3835], ["Si", 0.1667, 0.8333, 0.3835], ["Si", 0.0, 0.0, 0.3835], ["Si", 0.1667, 0.3333, 0.3835], ["Si", 0.3333, 0.6667, 0.3835], ["Si", 0.3333, 0.1667, 0.3835], ["Si", 0.5, 0.5, 0.3835], ["Si", 0.6667, 0.8333, 0.3835], ["Si", 0.5, 1.0, 0.3835], ["Si", 0.6667, 0.3333, 0.3835], ["Si", 0.8333, 0.6667, 0.3835], ["Si", 0.8333, 0.1667, 0.3835], ["C", 0.1667, 0.6667, 0.3696], ["C", 0.3333, 0.0, 0.3696], ["C", 0.1667, 0.1667, 0.3696], ["C", 0.3333, 0.5, 0.3696], ["C", 0.5, 0.8333, 0.3696], ["C", 0.5, 0.3333, 0.3696], ["C", 0.6667, 0.6667, 0.3696], ["C", 0.8333, 0.0, 0.3696], ["C", 0.6667, 0.1667, 0.3696], ["C", 0.8333, 0.5, 0.3696], ["C", 0.0, 0.8333, 0.3696], ["C", 0.0, 0.3333, 0.3696], ["H", 0.1667, 0.6667, 0.3459], ["H", 0.3333, 0.0, 0.3459], ["H", 0.1667, 0.1667, 0.3459], ["H", 0.3333, 0.5, 0.3459], ["H", 0.5, 0.8333, 0.3459], ["H", 0.5, 0.3333, 0.3459], ["H", 0.6667, 0.6667, 0.3459], ["H", 0.8333, 0.0, 0.3459], ["H", 0.6667, 0.1667, 0.3459], ["H", 0.8333, 0.5, 0.3459], ["H", 0.0, 0.8333, 0.3459], ["H", 0.0, 0.3333, 0.3459], ["Si", 0.0004, 0.5021, 0.9995], ["Si", 0.1659, 0.8327, 0.0015], ["Si", 0.0045, 0.0019, 0.0008], ["Si", 0.1652, 0.3333, 0.9984], ["Si", 0.3339, 0.6646, 0.0008], ["Si", 0.3335, 0.1663, 0.0002], ["Si", 0.5021, 0.5, 0.0001], ["Si", 0.6679, 0.8353, 0.9996], ["Si", 0.4998, 0.9976, 0.0011], ["Si", 0.6677, 0.3319, 0.999], ["Si", 0.8327, 0.6648, 0.9996], ["Si", 0.8328, 0.164, 0.0006], ["C", 0.1663, 0.6663, 0.0141], ["C", 0.3332, 0.9996, 0.0141], ["C", 0.1689, 0.1691, 0.0139], ["C", 0.3338, 0.4977, 0.0132], ["C", 0.5006, 0.8325, 0.0145], ["C", 0.5008, 0.3321, 0.0133], ["C", 0.6679, 0.6677, 0.0134], ["C", 0.8365, 0.0001, 0.0139], ["C", 0.666, 0.165, 0.014], ["C", 0.8332, 0.4993, 0.0137], ["C", 0.999, 0.8319, 0.0138], ["C", 0.9994, 0.3342, 0.0131], ["Si", 0.1661, 0.6662, 0.0558], ["Si", 0.3333, 0.9999, 0.0559], ["Si", 0.1673, 0.1676, 0.0555], ["Si", 0.3334, 0.4992, 0.0553], ["Si", 0.5003, 0.8332, 0.0558], ["Si", 0.5001, 0.3329, 0.0554], ["Si", 0.6669, 0.667, 0.0554], ["Si", 0.834, 0.0, 0.0556], ["Si", 0.6664, 0.1665, 0.0556], ["Si", 0.8331, 0.4995, 0.0554], ["Si", 0.9993, 0.8326, 0.0557], ["Si", 0.9999, 0.3336, 0.0552], ["C", 0.1667, 0.5, 0.0695], ["C", 0.3333, 0.8333, 0.0695], ["C", 0.1667, 1.0, 0.0695], ["C", 0.3333, 0.3333, 0.0695], ["C", 0.5, 0.6667, 0.0695], ["C", 0.5, 0.1667, 0.0695], ["C", 0.6667, 0.5, 0.0695], ["C", 0.8333, 0.8333, 0.0695], ["C", 0.6667, 1.0, 0.0695], ["C", 0.8333, 0.3333, 0.0695], ["C", 0.0, 0.6667, 0.0695], ["C", 0.0, 0.1667, 0.0695], ["Si", 0.1667, 0.5, 0.1114], ["Si", 0.3333, 0.8333, 0.1114], ["Si", 0.1667, 1.0, 0.1114], ["Si", 0.3333, 0.3333, 0.1114], ["Si", 0.5, 0.6667, 0.1114], ["Si", 0.5, 0.1667, 0.1114], ["Si", 0.6667, 0.5, 0.1114], ["Si", 0.8333, 0.8333, 0.1114], ["Si", 0.6667, 1.0, 0.1114], ["Si", 0.8333, 0.3333, 0.1114], ["Si", 0.0, 0.6667, 0.1114], ["Si", 0.0, 0.1667, 0.1114], ["C", 0.1667, 0.6667, 0.1254], ["C", 0.3333, 0.0, 0.1254], ["C", 0.1667, 0.1667, 0.1254], ["C", 0.3333, 0.5, 0.1254], ["C", 0.5, 0.8333, 0.1254], ["C", 0.5, 0.3333, 0.1254], ["C", 0.6667, 0.6667, 0.1254], ["C", 0.8333, 0.0, 0.1254], ["C", 0.6667, 0.1667, 0.1254], ["C", 0.8333, 0.5, 0.1254], ["C", 0.0, 0.8333, 0.1254], ["C", 0.0, 0.3333, 0.1254], ["Si", 0.1667, 0.6667, 0.1671], ["Si", 0.3333, 0.0, 0.1671], ["Si", 0.1667, 0.1667, 0.1671], ["Si", 0.3333, 0.5, 0.1671], ["Si", 0.5, 0.8333, 0.1671], ["Si", 0.5, 0.3333, 0.1671], ["Si", 0.6667, 0.6667, 0.1671], ["Si", 0.8333, 0.0, 0.1671], ["Si", 0.6667, 0.1667, 0.1671], ["Si", 0.8333, 0.5, 0.1671], ["Si", 0.0, 0.8333, 0.1671], ["Si", 0.0, 0.3333, 0.1671], ["C", 1.0, 0.5, 0.1809], ["C", 0.1667, 0.8333, 0.1809], ["C", 0.0, 0.0, 0.1809], ["C", 0.1667, 0.3333, 0.1809], ["C", 0.3333, 0.6667, 0.1809], ["C", 0.3333, 0.1667, 0.1809], ["C", 0.5, 0.5, 0.1809], ["C", 0.6667, 0.8333, 0.1809], ["C", 0.5, 1.0, 0.1809], ["C", 0.6667, 0.3333, 0.1809], ["C", 0.8333, 0.6667, 0.1809], ["C", 0.8333, 0.1667, 0.1809], ["Si", 1.0, 0.5, 0.2228], ["Si", 0.1667, 0.8333, 0.2228], ["Si", 0.0, 0.0, 0.2228], ["Si", 0.1667, 0.3333, 0.2228], ["Si", 0.3333, 0.6667, 0.2228], ["Si", 0.3333, 0.1667, 0.2228], ["Si", 0.5, 0.5, 0.2228], ["Si", 0.6667, 0.8333, 0.2228], ["Si", 0.5, 1.0, 0.2228], ["Si", 0.6667, 0.3333, 0.2228], ["Si", 0.8333, 0.6667, 0.2228], ["Si", 0.8333, 0.1667, 0.2228], ["C", 0.1667, 0.6667, 0.2368], ["C", 0.3333, 0.0, 0.2368], ["C", 0.1667, 0.1667, 0.2368], ["C", 0.3333, 0.5, 0.2368], ["C", 0.5, 0.8333, 0.2368], ["C", 0.5, 0.3333, 0.2368], ["C", 0.6667, 0.6667, 0.2368], ["C", 0.8333, 0.0, 0.2368], ["C", 0.6667, 0.1667, 0.2368], ["C", 0.8333, 0.5, 0.2368], ["C", 0.0, 0.8333, 0.2368], ["C", 0.0, 0.3333, 0.2368], ["H", 0.1667, 0.6667, 0.2605], ["H", 0.3333, 0.0, 0.2605], ["H", 0.1667, 0.1667, 0.2605], ["H", 0.3333, 0.5, 0.2605], ["H", 0.5, 0.8333, 0.2605], ["H", 0.5, 0.3333, 0.2605], ["H", 0.6667, 0.6667, 0.2605], ["H", 0.8333, 0.0, 0.2605], ["H", 0.6667, 0.1667, 0.2605], ["H", 0.8333, 0.5, 0.2605], ["H", 0.0, 0.8333, 0.2605], ["H", 0.0, 0.3333, 0.2605], ["Ga", 0.522, 0.1881, 0.9348], ["Ta", 0.313, 0.7279, 0.7222], ["O", 0.6726, 0.8476, 0.9641], ["Ta", 0.8509, 0.8458, 0.6663], ["O", 0.3727, 0.5825, 0.6993], ["O", 0.2312, 0.9149, 0.8612], ["O", 0.8188, 0.5286, 0.7223], ["O", 0.4829, 0.5674, 0.8584], ["O", 0.335, 0.8411, 0.6877], ["Ta", 0.455, 0.6449, 0.8948], ["O", 0.8854, 0.9141, 0.8063], ["O", 0.6328, 0.1489, 0.8057], ["O", 0.5518, 0.5138, 0.7316], ["N", 0.4739, 0.4846, 0.6459], ["O", 0.3497, 0.2819, 0.7567], ["O", 0.9494, 0.0564, 0.6884], ["Ga", 0.2393, 0.8596, 0.7906], ["O", 0.819, 0.1568, 0.641], ["O", 0.7465, 0.5941, 0.8609], ["O", 0.9497, 0.3087, 0.9125], ["Ga", 0.9605, 0.5696, 0.8134], ["O", 0.0054, 0.6206, 0.8545], ["O", 0.7515, 0.0125, 0.8461], ["Ta", 0.6578, 0.5208, 0.9345], ["Ta", 0.167, 0.0308, 0.935], ["O", 0.812, 0.1235, 0.7476], ["O", 0.7928, 0.9909, 0.9069], ["O", 0.3524, 0.0291, 0.917], ["O", 0.8516, 0.5378, 0.9156], ["N", 0.6491, 0.6733, 0.9101], ["Ta", 0.9651, 0.0597, 0.8376], ["O", 0.3937, 0.6313, 0.753], ["Ta", 0.743, 0.6535, 0.7226], ["O", 0.3249, 0.1557, 0.645], ["Ta", 0.8651, 0.0037, 0.7716], ["Ga", 0.362, 0.1184, 0.7439], ["O", 0.5409, 0.8996, 0.7232], ["N", 0.6476, 0.9131, 0.7871], ["O", 0.1622, 0.1116, 0.8294], ["O", 0.2491, 0.2878, 0.6996], ["O", 0.5893, 0.614, 0.7986], ["Ga", 0.9326, 0.4613, 0.7067], ["O", 0.0584, 0.7748, 0.8076], ["O", 0.0074, 0.8497, 0.9176], ["O", 0.1567, 0.33, 0.963], ["O", 0.0537, 0.5037, 0.792], ["Ta", 0.338, 0.4375, 0.732], ["O", 0.8222, 0.1582, 0.9642], ["Ga", 0.1751, 0.673, 0.6638], ["O", 0.9673, 0.1747, 0.7991], ["Ta", 0.3588, 0.8887, 0.8839], ["O", 0.8348, 0.6562, 0.9628], ["O", 0.8423, 0.6952, 0.6424], ["O", 0.2609, 0.0469, 0.7083], ["O", 0.0325, 0.0093, 0.9648], ["Ta", 0.7879, 0.1561, 0.8807], ["O", 0.3281, 0.6636, 0.9654], ["O", 0.3776, 0.8586, 0.8137], ["Ga", 0.6704, 0.9823, 0.9394], ["Ta", 0.577, 0.9696, 0.82], ["Ga", 0.1036, 0.078, 0.7115], ["O", 0.9949, 0.5076, 0.9623], ["O", 0.6724, 0.1474, 0.9179], ["Ta", 0.5978, 0.5274, 0.833], ["O", 0.6775, 0.3444, 0.6416], ["O", 0.7571, 0.7894, 0.7514], ["O", 0.3386, 0.6704, 0.6433], ["N", 0.1233, 0.5996, 0.7036], ["N", 0.8373, 0.2673, 0.6939], ["O", 0.1536, 0.1671, 0.9136], ["O", 0.545, 0.1505, 0.7494], ["O", 0.2999, 0.4865, 0.91], ["O", 0.6688, 0.827, 0.6432], ["O", 0.0205, 0.5165, 0.6432], ["Ga", 0.0456, 0.8111, 0.8487], ["O", 0.7624, 0.4795, 0.8104], ["Ga", 0.8394, 0.3255, 0.9438], ["O", 0.2633, 0.3744, 0.8031], ["O", 0.667, 0.7113, 0.6892], ["Ga", 0.3362, 0.813, 0.9456], ["Ga", 0.6603, 0.2978, 0.8285], ["O", 0.4854, 0.8359, 0.9169], ["Ga", 0.9631, 0.2214, 0.6706], ["N", 0.4858, 0.3147, 0.8267], ["Ga", 0.568, 0.7293, 0.7725], ["Ga", 0.0175, 0.6807, 0.9369], ["Ga", 0.4906, 0.6478, 0.6652], ["Ga", 0.8415, 0.4991, 0.8758], ["O", 0.2627, 0.8083, 0.7529], ["N", 0.6735, 0.3331, 0.9605], ["O", 0.1851, 0.8384, 0.6435], ["Ta", 0.3137, 0.2321, 0.803], ["O", 0.5428, 0.0228, 0.8663], ["O", 0.9883, 0.9862, 0.6394], ["O", 0.5463, 0.1347, 0.6917], ["O", 0.9822, 0.202, 0.8647], ["O", 0.3308, 0.1539, 0.9633], ["O", 0.5082, 0.0297, 0.6417], ["Ga", 0.687, 0.2065, 0.6622], ["Ga", 0.0996, 0.368, 0.7871], ["O", 0.5465, 0.3535, 0.9128], ["O", 0.3698, 0.7284, 0.8685], ["Ga", 0.3641, 0.0138, 0.671], ["O", 0.4938, 0.9895, 0.9639], ["N", 0.7684, 0.3093, 0.8626], ["Ta", 0.6492, 0.0975, 0.7255], ["O", 0.1676, 0.8344, 0.9641], ["O", 0.5221, 0.5009, 0.9639], ["O", 0.0284, 0.04, 0.7484], ["O", 0.156, 0.3776, 0.7477], ["O", 0.1985, 0.7419, 0.9145], ["Ga", 0.1288, 0.3262, 0.9235], ["O", 0.9268, 0.8061, 0.7], ["Ga", 0.8336, 0.8411, 0.9017], ["O", 0.1395, 0.306, 0.6447], ["O", 0.9408, 0.898, 0.8635], ["O", 0.2883, 0.0512, 0.7822], ["Ga", 0.3169, 0.3183, 0.661]]}, "definitions": "The barrier for holes is the channel's valence edge less the insulator's, and that for electrons is the insulator's conduction edge less the channel's. By our own rule, the glass's valence edge passes over one filled level for every 20 anions, which in oxides usually puts it 0.2 to 0.7 eV under the highest, and with nitrogen can put it further. Its conduction edge passes over up to as many empty levels that are spread over fewer than ten atoms.", "run_times": ["r²SCAN and HSE06 on the channel's crystal (8 atoms): 8 s on 16 vCPUs (Intel Xeon).", "melt, quench and vibrations of the glass with PET-MAD, 6 runs (112 atoms): 1,549 to 3,136 s each on 4 vCPUs (AMD EPYC).", "r²SCAN relaxation of the glass in the DFT code, 6 runs (112 atoms): 292 to 611 s each on 16 vCPUs (Intel Xeon).", "levels of the glass in the DFT code, once with HSE06 and twice with dielectric-dependent PBE0, 6 runs (112 atoms): 520 to 586 s each on 16 vCPUs (Intel Xeon).", "melt and quench of the insulator on the channel with PET-MAD, 10 runs (286 atoms): 770 to 1,953 s each on 16 vCPUs (AMD EPYC, Intel Xeon).", "r²SCAN relaxation of the stack in the DFT code, 10 runs (382 atoms): 213 to 625 s each on 16 vCPUs (Intel Xeon)."]}